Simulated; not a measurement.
{"formula": "Sr2AlWO6", "space_group": "I4/mmm", "property": "dielectric response", "method": {"name": "r²SCAN+U (U = 3 eV on W) finite displacements for the vibrations and the Born charges, by forces and Berry phases, and HSE06 perturbation theory for the electronic permittivity, at 0 K, in its magnetic order and averaged over that order's domains", "program": "dft", "known_error": "In our tests of this method on magnetic insulators in which HSE06 gave a value, most of them with a U, the electronic permittivity was typically 5% from the measured one (12 crystals, whose mean errors reached 10%), and the static one typically 7% (15, many measured at room temperature, whose mean errors reached 21%), but no tested crystal had a moment on a 4d or 5d metal."}, "notes": ["Perturbation theory here doesn't take r²SCAN with spin, so the electronic permittivity is HSE06's, on the same structure.", "The indices and the reflectance, at normal incidence, hold well below the gap and above the vibrations, and the polarisability is by Clausius and Mossotti's relation. A single permittivity is a mean over directions, and the single index and the reflectance follow from the mean electronic permittivity. The principal indices are listed lowest first, and the birefringence is their spread.", "Tensors have x along a and y in the plane of a and b, and a Born tensor is that of the atom at its site's listed position, with a row for each direction of the field. An element's sites are numbered in the structure's order.", "The listed frequencies are harmonic, at Γ and transverse, with each degenerate set given once. Stability away from Γ wasn't calculated.", "The values leave out spin–orbit coupling.", "The remaining notes are on the crystal's structure and ground state.", "The gap in r²SCAN+U may be too narrow, but a U on Mo or W can also open a gap in a crystal that is really a metal.", "The magnetic orders were compared without spin–orbit coupling, which is strong on W, and can change which is lowest.", "r²SCAN+U can choose the wrong magnetic order, or give one to a crystal that really has none.", "A U can give moments to a compound with one d electron that really has none, as it does the metal SrVO₃, and VO₂, whose ions really pair."], "caution": "Some of these results are doubtful; see the notes after them.", "values": {"static_permittivity": 21.7, "electronic_permittivity": 4.25, "ionic_permittivity": 17.4, "refractive_index": 2.06, "principal_refractive_indices": [2.049, 2.066, 2.066], "birefringence": 0.017, "reflectance_below_the_gap": 0.12, "electronic_polarisability_Å3_per_formula_unit": 14.5, "static_permittivity_tensor": [[20.6, 0, 0], [0, 20.6, 0], [0, 0, 23.8]], "electronic_permittivity_tensor": [[4.27, 0, 0], [0, 4.27, 0], [0, 0, 4.2]], "born_charges_e": [{"site": "Sr", "mean": 2.58, "tensor": [[2.55, 0, 0], [0, 2.55, 0], [0, 0, 2.63]]}, {"site": "Al", "mean": 4.07, "tensor": [[4.03, 0, 0], [0, 4.03, 0], [0, 0, 4.14]]}, {"site": "W", "mean": 5.74, "tensor": [[5.41, 0, 0], [0, 5.41, 0], [0, 0, 6.38]]}, {"site": "O1", "mean": -2.55, "tensor": [[-1.82, 0, 0], [0, -1.82, 0], [0, 0, -4.0]]}, {"site": "O2", "mean": -2.47, "tensor": [[-2.73, -0.96, 0], [-0.96, -2.73, 0], [0, 0, -1.94]]}], "infrared_active_frequencies_cm-1": [137, 150, 281, 284, 308, 413, 435, 628, 690], "permittivity_that_each_adds": [2.49, 4.23, 2.71, 3.18, 2.19, 1.17, 0.53, 0.61, 0.32], "other_optical_frequencies_cm-1": [38, 47, 143, 144, 277, 404, 412, 596, 602, 876], "highest_polar_longitudinal_frequency_cm-1": 831}, "structure": {"cell": {"a": 5.54, "c": 7.626}, "sites": [["Sr", "4d", 0, 0.5, 0.25], ["Al", "2a", 0, 0, 0], ["W", "2b", 0, 0, 0.5], ["O", "4e", 0, 0, 0.2503], ["O", "8h", 0.2437, 0.2437, 0]], "relaxed_in": "r²SCAN+U (U = 3 eV on W)", "starting_structure": "a calculated one, made by putting other elements into a structure from the Materials Project or the Crystallography Open Database and relaxing it with the learned potential PET-OMat"}, "ground_state": {"method": "r²SCAN+U", "program": "dft", "energy_above_hull_meV_per_atom": 15, "magnetic_order": "antiferromagnetic"}, "notes_on_the_results": {"notes": ["Of the 17.4 that the ions add to the mean permittivity, 4.23 comes from the vibration at 150 cm⁻¹ (kinetic energy 63% Sr, 21% W and 15% O), 3.18 from that at 284 cm⁻¹ (69% O and 31% W) and 2.71 from that at 281 cm⁻¹ (85% O and 15% W). The lowest vibration that adds 0.1 or more is at 137 cm⁻¹ (63% Sr, 21% W and 14% O), and adds 2.49. The polar vibrations' mean frequency, weighted by what each adds and taken over inverse squares, is 201 cm⁻¹.", "The lowest optical vibration's kinetic energy is 99% O, and the highest one's 100% O.", "Where the gap without exact exchange is narrow or closed, as it is here, HSE06's electronic permittivity can be far off.", "The structure's symmetry forbids piezoelectricity.", "For comparison, the crystal was relaxed again and calculated wholly in PBEsol, with a U of 6.2 eV on W. Its volume there is 0.6% smaller. Its gap on the k-mesh is then 1.56 eV. That gives a mean electronic permittivity of 4.54 and no firm static one, with the lowest vibration at 66i cm⁻¹. That relaxation, and any run in PBEsol with phonons or Berry phases, count in this record's times, but not in its values.", "The remaining notes are on the crystal's structure and ground state.", "The crystal's relaxation began in space group C2/m with 10 atoms in the primitive cell, and ended within 0.03 Å of the higher symmetry of space group I4/mmm.", "The lowest calculated mixture of competing phases rests on the fitted energy of W, with which that metal's compounds are usually off by 0.1 eV for each of its atoms, and seldom by over 0.3. Alloys and other metal-rich compounds of W are left out in r²SCAN+U, and one of them might lower the mixture."]}, "run_times": {"this_property": ["r²SCAN+U finite-difference Γ-point phonons with their ground state (20 atoms, 96 k-points, spin-polarised): 11 min on 16 vCPUs (AMD EPYC).", "r²SCAN+U single point with Berry-phase polarisation, 31 runs (20 atoms, 245 k-points, spin-polarised): 20 s to 1.8 min each on 16 vCPUs, summing to 31 min.", "HSE06 single point (20 atoms, 36 k-points, spin-polarised): 15 min on 16 vCPUs (AMD EPYC).", "HSE06 DFPT permittivity and Born charges with their ground state (20 atoms, 36 k-points, further k-points of its own for the field's response, spin-polarised): 12 min on 32 vCPUs (AMD EPYC).", "PBEsol+U single point, 4 runs (20 atoms, spin-polarised): from 7 s (24 k-points, light settings) to 15 s (36 k-points) on 4 vCPUs (Intel Xeon), summing to 48 s.", "PBEsol+U search for the lowest filling of the orbitals, 2 runs (20 atoms, 12 k-points, spin-polarised, light settings): 6 to 37 s each on 4 vCPUs (Intel Xeon).", "PBEsol+U relaxation, 2 runs (20 atoms, spin-polarised): 14 s (36 k-points, 8 steps) and 18 s (168 k-points, 2 steps) on 16 vCPUs (AMD EPYC).", "PBEsol+U single point with band energies, 2 runs (20 atoms, 168 k-points, spin-polarised): 19 s (bands at 50 k-points) and 24 s (bands at 147 k-points) on 16 vCPUs (AMD EPYC).", "PBEsol+U DFPT Γ-point phonons, permittivity and Born charges with their ground state (20 atoms, 64 k-points, further k-points of its own for the field's response, spin-polarised): 2.5 min on 16 vCPUs (AMD EPYC).", "Together these used 23 vCPU-hours."]}}